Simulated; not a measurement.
{"formula": "NaPt5Ge2", "space_group": "Immm", "property": "plasma frequency and Fermi velocity", "method": {"name": "r²SCAN", "program": "The DFT code and BoltzTraP2 26.3.1", "known_error": "In our tests on 28 metals, its plasma frequencies missed the measured ones by 13% in the median and were mostly too high, most of all in the magnets Fe and FeSn, at 1.7 and 2.6 times the measured."}, "notes": ["BoltzTraP2 interpolated the bands from 645 irreducible k-points. The sums over the Fermi surface are at 300 K, without spin–orbit coupling. The plasma frequency is Drude's, unscreened. All electrons are taken to have one mean free path λ, which isn't calculated. Correlations that make electrons heavier are left out."], "values": {"plasma_frequency_eV": 4.31, "rms_fermi_velocity_1e5_m_per_s": 6.06, "resistivity_times_mean_free_path_1e-16_ohm_m2": 18.8, "lowest_plasma_frequency_eV": 3.67, "highest_plasma_frequency_eV": 5.28, "resistivity_times_mean_free_path_along_best_axis_1e-16_ohm_m2": 13.5, "resistivity_times_mean_free_path_along_worst_axis_1e-16_ohm_m2": 24.1}, "structure": {"cell": {"a": 3.868, "b": 7.214, "c": 9.782}, "sites": [["Na", "2a", 0, 0, 0], ["Pt", "2d", 0.5, 0, 0.5], ["Pt", "8l", 0, 0.1971, 0.3538], ["Ge", "4j", 0.5, 0, 0.2473]], "relaxed_in": "r²SCAN", "starting_structure": "a calculated one from the Alexandria database"}, "ground_state": {"method": "r²SCAN", "program": "dft", "energy_above_hull_meV_per_atom": 11, "magnetic_order": "none"}, "notes_on_the_results": {"notes": ["The plasma frequency is 5.28 eV along b, 3.81 along a and 3.67 along c, with a root mean square of 4.31. On their own k-mesh, these sums have 0.33 states per eV and atom at the Fermi level.", "The resistivity times λ is 13.5 × 10⁻¹⁶ Ω m² along b, 23.0 along c and 24.1 along a, with a harmonic mean of 18.8."]}, "run_times": {"this_property": ["r²SCAN single point with band energies (8 atoms, 320 k-points, bands at 98 k-points): 21 s on 4 vCPUs (Intel Xeon).", "r²SCAN single point with band energies, 4 runs (8 atoms, 320 k-points): from 14 s to 19 s (both of those: bands at 320 k-points) on 16 vCPUs (Intel Xeon), summing to 69 s.", "BoltzTraP2, band interpolation and Boltzmann transport, 3 runs (8 atoms, 4 bands): from 9 s (98 irreducible k-points) to 12 s (645 irreducible k-points) on 4 vCPUs (AMD EPYC), summing to 30 s.", "Together these used 22 vCPU-minutes."]}}